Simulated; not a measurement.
{"formula": "Ge", "space_group": "Fd-3m", "property": "a dopant's or impurity's charge states, levels and formation energy", "of": {"defect": "Cu on Ge's site"}, "series": ["Guests on Ge's site in Ge (Fd-3m)", "Cu on Ge's site in different crystals"], "results": {"r²SCAN": {"method": {"name": "r²SCAN supercell at one k-point, searched from several starting structures in PBEsol, corrected for its size, and set against HSE06's band edges, with the energies of the states that are stable or nearly so from a larger supercell of 128 atoms at four k-points", "program": "VASP 6.6.1 for the supercells and the alignment of the band edges, and our DFT code for the host's permittivities, gap in HSE06 and competing phases, with our own scripts for the search, the relaxations and the size correction", "known_error": "As it's run here, against 45 measured levels of 3d metals on a site (19 in Si or Ge), this method was 0.21 eV off on average, or 17% of the gap (101% at worst), and mostly too high, where guessing mid-gap is 24% off. Any that it didn't find in the gap (8) count as at its edge. That missed our pass mark, since it often mistook the change from one guest to another. As it's run here, 30 levels of 3d metals were 0.19 eV from measured ones on average, or 22% of their mean depth, and mostly too high. Any that it didn't find in the gap (1) count as at its edge. For impurities of all sorts it missed our pass mark in Ge, since it lacked over a fifth of the levels and it often mistook the change from one guest to another: 29 levels were 24% of the gap off on average, and mostly too high. The tests of the method as it's run here weren't blind: the calculation, and our rules for which values count, were refined after results on those cases had been seen, though nothing was fitted to them. With earlier builds and no larger supercell, a blind test passed our mark on 28 levels of Ti to Cu, nearly all in tetrahedral semiconductors, whose depths were 0.18 eV from measured ones on average (21% of the mean depth), though both in gaps of over 3.5 eV were 0.8 eV too high. Formation energies were checked only for 8 interstitial 3d metals in Si, and were 0.43 eV (16%) from measured ones on average, and mostly too low.", "formation_energies": "They are VASP's, all lowered by 0.02 eV, which is our DFT code's difference from it on single points at a charge of −1, each with its own elements. That is because VASP's PAW files here are lighter."}, "values": {"host_band_gap_in_HSE06_eV": 0.76, "stable_charges": [0, -1, -2, -3], "further_charges_may_be_stable": true, "transition_levels": [{"charges": "0/-1", "above_valence_band_eV": 0.13, "below_conduction_band_eV": 0.63, "kind": "probably a shallow acceptor"}, {"charges": "-1/-2", "above_valence_band_eV": 0.41, "below_conduction_band_eV": 0.35}, {"charges": "-2/-3", "above_valence_band_eV": 0.75, "below_conduction_band_eV": 0.01}], "formation_energy_with_fermi_level_at_valence_band_top_eV": {"0": 1.7, "-1": 1.83, "-2": 2.24, "-3": 2.99}, "formation_energy_with_fermi_level_in_mid_gap_eV": 1.45, "growth_for_these_energies": {"favours_the_defect": "most", "chemical_potentials_from_elements_at_0_K_eV": {"Cu": 0.0, "Ge": 0.0}, "in_equilibrium_with": ["elemental Cu"]}, "unpaired_electrons": {"0": 1, "-1": 0, "-2": 1, "-3": 0}}, "bader_charges": {"method": "Bader's partition of r²SCAN's density in our DFT code, on VASP's structures and spins, in units of e. They are usually much smaller than formal charges.", "by_the_cell's_charge": {"0": {"guest": -0.08, "atom_that_it_replaces": 0.0, "nearest_neighbours": [{"element": "Ge", "count": 4, "mean_charge": 0.03, "in_the_perfect_crystal": 0.0}]}, "−1": {"guest": -0.12, "atom_that_it_replaces": 0.0, "nearest_neighbours": [{"element": "Ge", "count": 4, "mean_charge": 0.03, "in_the_perfect_crystal": 0.0}]}, "−2": {"guest": -0.13, "atom_that_it_replaces": 0.0, "nearest_neighbours": [{"element": "Ge", "count": 4, "mean_charge": 0.02, "in_the_perfect_crystal": 0.0}]}, "−3": {"guest": -0.16, "atom_that_it_replaces": 0.0, "nearest_neighbours": [{"element": "Ge", "count": 4, "mean_charge": 0.03, "in_the_perfect_crystal": 0.0}]}}}, "second_code": {"method": "Our DFT code repeated the stable states in r²SCAN as single points on VASP's structures and spins, with its own PAW files and its own energies of the elements. It then searched each for a lower electronic state, with the spin free and the atoms held. The structures, the band edges, any change in a larger supercell and any hydrogen-like estimate are taken from the first calculation, so those aren't checked.", "levels_above_valence_band": {"(0/−1)": {"VASP_eV": 0.13, "dft_eV": 0.12, "difference_as_percent_of_the_gap": -1.4}, "(−1/−2)": {"VASP_eV": 0.41, "dft_eV": 0.4, "difference_as_percent_of_the_gap": -1.2}, "(−2/−3)": {"VASP_eV": 0.75, "dft_eV": 0.74, "difference_as_percent_of_the_gap": -1.2}}, "formation_energy_from_the_elements_in_mid_gap": {"VASP_eV": 1.47, "dft_eV": 1.45, "difference_as_percent": -1.1}, "search_by_charge": {"0": "It found no state more than 0.05 eV lower.", "−1": "It found no state more than 0.05 eV lower.", "−2": "It found no state more than 0.05 eV lower.", "−3": "It found no state more than 0.05 eV lower."}}, "g0w0": {"method": "Our DFT code ran G₀W₀ from r²SCAN, without spin–orbit coupling, on the host's own cell, with a k-mesh of 4×4×4, and on the defect's closed shells, with the supercell's 54 sites and one k-point. A closed shell's quasiparticle gives the level with the atoms held, and our own code corrects that for the cell's size, taking its charge as a point. VASP's energy of the relaxation that follows is added where an electron leaves, and subtracted where one arrives. A level that takes several electrons at once is the mean of its steps. These levels weren't converged in the cell's size or checked against measurements, and a d or f level can depend strongly on the functional from which G₀W₀ starts.", "host's_gap_eV": 0.74, "levels": {"(−2/−3)": {"r²SCAN's_level_as_percent_of_HSE06's_gap": 99, "G₀W₀'s_level_above_its_valence_band_eV": 0.76, "as_percent_of_its_gap": 102, "steps": [{"from_charge": -3, "to_charge": -2, "G₀W₀'s_level_with_the_atoms_held_eV": 0.78, "r²SCAN's_relaxation_energy_eV": 0.11, "change_in_a_larger_supercell_eV": -0.13}]}}}}, "HSE06": {"method": {"name": "HSE06 supercell at one k-point, with the atoms relaxed from where r²SCAN left them after a search in PBEsol, and corrected for its size, with r²SCAN's changes of energy in a larger supercell of 128 atoms at four k-points", "program": "Our DFT code, after the semilocal runs in VASP 6.6.1, with our own scripts for the search, the relaxations and the size correction", "known_error": "As it's run here, against 45 measured levels of 3d metals on a site (19 in Si or Ge), this method was 0.18 eV off on average, or 16% of the gap (101% at worst), where guessing mid-gap is 24% off. Any that it didn't find in the gap (7) count as at its edge. That missed our pass mark, since it often mistook the change from one guest to another. As it's run here, 30 levels of 3d metals were 0.18 eV from measured ones on average, or 21% of their mean depth. Any that it didn't find in the gap (5) count as at its edge. For impurities of all sorts it missed our pass mark in Ge, since it lacked over a fifth of the levels and it often mistook the change from one guest to another: 30 levels were 24% of the gap off on average, and mostly too high. The tests of the method as it's run here weren't blind: the calculation, and our rules for which values count, were refined after results on those cases had been seen, though nothing was fitted to them."}, "values": {"host_band_gap_eV": 0.76, "stable_charges": [0, -1, -2, -3], "further_charges_may_be_stable": true, "transition_levels": [{"charges": "0/-1", "above_valence_band_eV": 0.09, "below_conduction_band_eV": 0.67, "doubt": "Its hole may be widely spread, which in so small a cell makes it too deep"}, {"charges": "-1/-2", "above_valence_band_eV": 0.48, "below_conduction_band_eV": 0.28, "doubt": "One of its states may have a widely spread carrier, so it is less sure"}, {"charges": "-2/-3", "above_valence_band_eV": 0.73, "below_conduction_band_eV": 0.03}]}}, "DD-RSH-CAM": {"method": {"name": "DD-RSH-CAM supercell at one k-point, with the atoms relaxed from where r²SCAN left them after a search in PBEsol, and corrected for its size, with r²SCAN's changes of energy in a larger supercell of 128 atoms at four k-points", "program": "Our DFT code, after the semilocal runs in VASP 6.6.1, with our own scripts for the search, the relaxations and the size correction", "known_error": "As it's run here, against 42 measured levels of 3d metals on a site (19 in Si or Ge), this method was 0.23 eV off on average, or 19% of the gap (89% at worst), where guessing mid-gap is 24% off. Any that it didn't find in the gap (7) count as at its edge. That missed our pass mark, since it often mistook the change from one guest to another. It gave no value for 3 more. As it's run here, 27 levels of 3d metals were 0.44 eV from measured ones on average, or 51% of their mean depth. We count that as a miss. Any that it didn't find in the gap (7) count as at its edge. It gave no value for 3 more, which may be the harder ones. For impurities of all sorts it missed our pass mark in Ge, since it lacked over a fifth of the levels and it often mistook the change from one guest to another: 30 levels were 23% of the gap off on average, and mostly too high. The tests of the method as it's run here weren't blind: the calculation, and our rules for which values count, were refined after results on those cases had been seen, though nothing was fitted to them."}, "values": {"host_band_gap_eV": 0.71, "stable_charges": [0, -1, -2], "further_charges_may_be_stable": true, "transition_levels": [{"charges": "0/-1", "above_valence_band_eV": 0.12, "below_conduction_band_eV": 0.6, "doubt": "Its hole may be widely spread, which in so small a cell makes it too deep"}, {"charges": "-1/-2", "above_valence_band_eV": 0.5, "below_conduction_band_eV": 0.21, "doubt": "One of its states may have a widely spread carrier, so it is less sure"}]}}}, "agreement": "The functionals r²SCAN, HSE06 and DD-RSH-CAM agree that this defect can turn negative (an acceptor level), but not on its charges: in r²SCAN and HSE06 it is stable at a charge of 0, −1, −2 and −3; in DD-RSH-CAM at 0, −1 and −2. A level counts here however deep it is, and needn't dope the crystal. Further charges may be stable in each. Of the levels that can be compared, (−1/−2) differs most: r²SCAN, HSE06 and DD-RSH-CAM put it 54%, 63% and 70% of the way up their gaps, and differ by 16% of the gap. These results aren't independent: the hybrids start from r²SCAN's structures and spins, or from each other's, and try no other charge, and r²SCAN takes HSE06's band edges.", "formation_energy_from_the_elements_in_mid_gap": {"about": "The guest comes from its element at 0 K, and any atom that it replaces returns to its own, so no compound limits their chemical potentials. The Fermi level is in the middle of HSE06's gap, and each method has its own lowest charge there. The elements have r²SCAN's structures and magnetic orders in each method, but for weak moments and moves worth under 0.05 eV, and any change that r²SCAN found in a larger supercell is added in each. Unless it's noted otherwise, the r²SCAN and rev-vdW-DF2 values are VASP's, shifted by our DFT code's difference from it on single points in r²SCAN. The HSE06 value comes from the same code and supercells as its levels, with no dispersion forces. The rev-vdW-DF2 value comes from single points in VASP on r²SCAN's structures and spins, at each charge within 0.5 eV of the lowest in r²SCAN. HSE06's and rev-vdW-DF2's formation energies haven't been checked against measurements. The charge in mid-gap is −1 in r²SCAN, −1 in HSE06, −2 in rev-vdW-DF2.", "r²SCAN": {"program": "VASP, shifted towards our DFT code", "charge": -1, "energy_eV": 1.45}, "HSE06": {"program": "our DFT code", "charge": -1, "energy_eV": 1.63, "by_charge_with_fermi_level_at_valence_band_top_eV": {"0": 1.92, "−1": 2.01, "−2": 2.49, "−3": 3.23}}, "rev-vdW-DF2": {"program": "VASP, shifted towards our DFT code", "charge": -2, "energy_eV": 1.12}, "agreement": {"on_the_sign": "they agree", "spread_eV": 0.51, "spread_as_percent_of_the_mean_size": 36}}, "explaining_quantities": {"about": "These are for the first supercell, and the charges that came out stable, except those whose energy is only an estimate. Each functional relaxes from the last one's structure, and stops once it's predicted to gain under 8 meV more (16 in r²SCAN, after its first step), so distances may be a few hundredths of an Å off its own minimum, or still the last one's. One k-point can split bonds that should be equal, by as much as 6% for a soft centre in a narrow gap, and so a splitting of that size doesn't show a real distortion. A guest's move off its site may be false too. Orbitals are Kohn–Sham ones at the supercell's one k-point, which misses the band edges, and count from that functional's own valence-band top with no correction for the cell's charge, so they aren't transition levels. The nearest atoms needn't all be bonded.", "host_band_edges_on_r²SCAN's_structure_with_the_mean_potentials_aligned": {"r²SCAN": {"valence_band_top_eV": 0.0, "conduction_band_bottom_eV": 0.39}, "HSE06": {"valence_band_top_eV": -0.14, "conduction_band_bottom_eV": 0.62}}, "host_static_permittivity_in_r²SCAN_principal_values": [17.6, 17.6, 17.6], "r²SCAN": {"moments_and_shares": "within VASP's atomic spheres", "nearest_atoms_of_the_replaced_atom_Å": {"Ge": [2.45, 2.45, 2.46, 2.46]}, "by_charge": {"0": {"nearest_atoms_Å": {"Ge": [2.3, 2.31, 2.37, 2.37]}, "guest_off_its_site_Å": 0.0, "largest_move_of_a_host_atom_Å": 0.18, "the_cell's_moment_μB": 1, "moment_on_the_guest_μB": 0.13, "highest_filled_orbital": {"eV": -0.32, "percent_on_the_guest": 18}, "lowest_empty_orbital": {"eV": -0.1, "percent_on_the_guest": 20}}, "-1": {"nearest_atoms_Å": {"Ge": [2.28, 2.28, 2.33, 2.33]}, "guest_off_its_site_Å": 0.01, "largest_move_of_a_host_atom_Å": 0.2, "the_cell's_moment_μB": 0, "highest_filled_orbital": {"eV": -0.26, "percent_on_the_guest": 19}, "lowest_empty_orbital": {"eV": 0.38, "percent_on_the_guest": 14}}, "-2": {"nearest_atoms_Å": {"Ge": [2.28, 2.28, 2.3, 2.3]}, "guest_off_its_site_Å": 0.03, "largest_move_of_a_host_atom_Å": 0.21, "the_cell's_moment_μB": 1, "moment_on_the_guest_μB": 0.12, "highest_filled_orbital": {"eV": 0.24, "percent_on_the_guest": 13}, "lowest_empty_orbital": {"eV": 0.47, "percent_on_the_guest": 17}}, "-3": {"no_atom_moved_in_this_functional": true, "nearest_atoms_Å": {"Ge": [2.26, 2.25, 2.26, 2.26]}, "guest_off_its_site_Å": 0.08, "largest_move_of_a_host_atom_Å": 0.26, "the_cell's_moment_μB": 0, "highest_filled_orbital": {"eV": 0.29, "percent_on_the_guest": 16}, "lowest_empty_orbital": {"eV": 1.12, "percent_on_the_guest": 0}}}}, "HSE06": {"moments_and_shares": "Hirshfeld's and Voronoi's, in our DFT code", "nearest_atoms_of_the_replaced_atom_Å": {"Ge": [2.45, 2.45, 2.46, 2.46]}, "by_charge": {"0": {"nearest_atoms_Å": {"Ge": [2.31, 2.33, 2.4, 2.4]}, "guest_off_its_site_Å": 0.0, "largest_move_of_a_host_atom_Å": 0.17, "the_cell's_moment_μB": 1, "moment_on_the_guest_μB": 0.18, "highest_filled_orbital": {"eV": -0.39, "percent_on_the_guest": 14}, "lowest_empty_orbital": {"eV": 0.2, "percent_on_the_guest": 17}}, "-1": {"nearest_atoms_Å": {"Ge": [2.29, 2.29, 2.35, 2.35]}, "guest_off_its_site_Å": 0.02, "largest_move_of_a_host_atom_Å": 0.19, "the_cell's_moment_μB": 0, "highest_filled_orbital": {"eV": -0.36, "percent_on_the_guest": 14}, "lowest_empty_orbital": {"eV": 0.59, "percent_on_the_guest": 13}}, "-2": {"nearest_atoms_Å": {"Ge": [2.29, 2.29, 2.32, 2.32]}, "guest_off_its_site_Å": 0.03, "largest_move_of_a_host_atom_Å": 0.2, "the_cell's_moment_μB": 1, "moment_on_the_guest_μB": 0.15, "highest_filled_orbital": {"eV": 0.14, "percent_on_the_guest": 10}, "lowest_empty_orbital": {"eV": 0.73, "percent_on_the_guest": 15}}, "-3": {"nearest_atoms_Å": {"Ge": [2.27, 2.27, 2.28, 2.28]}, "guest_off_its_site_Å": 0.08, "largest_move_of_a_host_atom_Å": 0.24, "the_cell's_moment_μB": 0, "highest_filled_orbital": {"eV": 0.24, "percent_on_the_guest": 12}, "lowest_empty_orbital": {"eV": 1.48, "percent_on_the_guest": 0}}}}, "DD-RSH-CAM": {"moments_and_shares": "Hirshfeld's and Voronoi's, in our DFT code", "nearest_atoms_of_the_replaced_atom_Å": {"Ge": [2.45, 2.45, 2.46, 2.46]}, "by_charge": {"0": {"nearest_atoms_Å": {"Ge": [2.33, 2.35, 2.43, 2.43]}, "guest_off_its_site_Å": 0.03, "largest_move_of_a_host_atom_Å": 0.17, "the_cell's_moment_μB": 1, "moment_on_the_guest_μB": 0.17, "highest_filled_orbital": {"eV": -0.31, "percent_on_the_guest": 13}, "lowest_empty_orbital": {"eV": 0.19, "percent_on_the_guest": 15}}, "-1": {"nearest_atoms_Å": {"Ge": [2.29, 2.29, 2.36, 2.36]}, "guest_off_its_site_Å": 0.03, "largest_move_of_a_host_atom_Å": 0.2, "the_cell's_moment_μB": 0, "highest_filled_orbital": {"eV": -0.3, "percent_on_the_guest": 13}, "lowest_empty_orbital": {"eV": 0.58, "percent_on_the_guest": 11}}, "-2": {"nearest_atoms_Å": {"Ge": [2.29, 2.29, 2.32, 2.32]}, "guest_off_its_site_Å": 0.05, "largest_move_of_a_host_atom_Å": 0.21, "the_cell's_moment_μB": 1, "moment_on_the_guest_μB": 0.13, "highest_filled_orbital": {"eV": 0.18, "percent_on_the_guest": 9}, "lowest_empty_orbital": {"eV": 0.69, "percent_on_the_guest": 13}}}}}, "structure": {"host": {"relaxed_in": "r²SCAN", "relaxed_by": "our DFT code", "origin_choice": 2, "cell": {"a": 5.676}, "sites": [["Ge", "8a", 0.125, 0.125, 0.125]], "starting_structure": "a measured one from the Crystallography Open Database"}, "defect_in_r²SCAN": {"supercell_vectors_Å": [[8.515, -8.515, 0.0], [8.515, 0.0, 8.515], [0.0, -8.515, 8.515]], "the_16_nearest_atoms_from_the_guest_by_charge_Å": {"0": [["Ge", 1.36, 1.35, -1.28], ["Ge", -1.37, -1.36, -1.27], ["Ge", 1.36, -1.37, 1.37], ["Ge", -1.38, 1.36, 1.37], ["Ge", 0.03, 2.82, -2.8], ["Ge", -0.02, -2.81, -2.81], ["Ge", 2.82, 0.04, -2.81], ["Ge", -0.01, 2.82, 2.8], ["Ge", -2.82, -0.02, -2.81], ["Ge", 2.83, -0.01, 2.81], ["Ge", 0.01, -2.83, 2.81], ["Ge", -2.83, 0.02, 2.81], ["Ge", 2.83, -2.83, -0.02], ["Ge", -2.83, 2.83, -0.02], ["Ge", 2.83, 2.83, -0.04], ["Ge", -2.84, -2.84, -0.03]], "-1": [["Ge", -1.31, -1.3, -1.33], ["Ge", 1.32, 1.3, -1.32], ["Ge", -1.31, 1.32, 1.4], ["Ge", 1.33, -1.3, 1.4], ["Ge", -2.78, 2.8, -0.02], ["Ge", 2.8, -2.78, -0.02], ["Ge", -2.8, -2.8, -0.08], ["Ge", 2.81, 2.81, -0.08], ["Ge", 0.03, -2.81, 2.81], ["Ge", -2.82, 0.03, 2.82], ["Ge", 0.05, 2.81, -2.83], ["Ge", -0.01, 2.83, 2.82], ["Ge", -0.03, -2.81, -2.84], ["Ge", -2.81, -0.04, -2.85], ["Ge", 2.82, 0.05, -2.84], ["Ge", 2.84, -0.01, 2.82]], "-2": [["Ge", 1.3, 1.29, -1.35], ["Ge", -1.29, -1.29, -1.36], ["Ge", -1.32, 1.34, 1.33], ["Ge", 1.34, -1.33, 1.32], ["Ge", -2.79, -2.79, -0.11], ["Ge", 0.05, -2.81, 2.78], ["Ge", 2.8, 2.79, -0.1], ["Ge", -2.81, 0.05, 2.78], ["Ge", -0.03, 2.82, 2.79], ["Ge", -2.8, 2.81, -0.02], ["Ge", 2.83, -0.04, 2.79], ["Ge", 2.82, -2.81, -0.02], ["Ge", 0.04, 2.81, -2.84], ["Ge", -2.81, -0.04, -2.85], ["Ge", 2.81, 0.04, -2.85], ["Ge", -0.03, -2.81, -2.85]], "-3": [["Ge", -1.34, 1.37, 1.19], ["Ge", 1.36, -1.35, 1.19], ["Ge", 1.27, 1.27, -1.38], ["Ge", -1.26, -1.27, -1.39], ["Ge", -2.79, 0.09, 2.72], ["Ge", 0.09, -2.8, 2.72], ["Ge", 2.81, -0.07, 2.72], ["Ge", -0.07, 2.82, 2.72], ["Ge", -2.77, -2.77, -0.16], ["Ge", 2.79, 2.79, -0.16], ["Ge", -2.79, -0.04, -2.87], ["Ge", 2.8, 0.06, -2.87], ["Ge", -0.04, -2.8, -2.88], ["Ge", 0.06, 2.81, -2.87], ["Ge", -2.83, 2.85, -0.04], ["Ge", 2.85, -2.84, -0.04]]}}}, "notes": {"on all the methods": ["Charges from +1 to −3 were calculated, in a supercell of 54 atoms whose images lie 12.0 Å apart. There, at one mean-value k-point, away from Γ, VASP relaxed 35 defect structures with PBEsol, and then, with r²SCAN, the best at each charge that the defect held. A relaxation stops, often at its first step in the second functional, once it is predicted to gain under 4 meV more in the first or 8 meV in the second (16 after its first step), and that gain is counted. One that runs out of steps may have up to 50 meV left. The size correction (after Kumagai and Oba) uses a static permittivity of 17.6. Across a direct gap of only 0.35 eV that permittivity may be too large, and so the correction too small. Of the structures in PBEsol, 20 began from random distortions, at charges of +1, 0, −1, −2 and −3. Where PBEsol left other forms near the best there, the lowest few were relaxed in r²SCAN too. That stage found no clearly lower state that is counted.", "Only the nearest neighbours are listed, so longer bonds may be left out.", "Every value leaves out spin–orbit coupling, which in r²SCAN narrows the host's gap by 0.09 eV (26%).", "The host was relaxed with its symmetry kept. On a coarser k-mesh that both codes took, VASP's gap with the supercell's PAW files differs from our DFT code's in HSE06 by −0.033 eV (−4.3%), and in DD-RSH-CAM by −0.028 eV (−4.0%).", "DD-RSH-CAM's share of exact exchange comes from the electronic permittivity in r²SCAN, and wasn't made self-consistent. Fitted to the screening in the random-phase approximation on r²SCAN's bands, its inverse range is 1.20 Å⁻¹.", "On r²SCAN's lattice Ge's conduction-band bottom lies at Γ in r²SCAN, and in HSE06 the valleys at Γ and L are level to within 0.01 eV. A shallow donor's estimate takes the mass at Γ, which is much lighter, so it is too shallow.", "The search can still miss a lower structure. In 91 settled defects of a random sample, twelve further random starting structures at each charge that they held lowered the least energy at some Fermi level by over 0.1 eV in 11, in r²SCAN's first supercell. The median of those falls was 0.4 eV (17% of the gap), and the largest 1.9 eV. Counting unstable charges too, 27 of 424 states fell by over 0.1 eV. This record's values include no such further random structures.", "To scale any error here, 0.1 eV is 13% of this crystal's gap in HSE06. The tests and other runs of ours that the methods' notes cite mostly used earlier builds of the programs."], "on r²SCAN": ["Aligned by the mean electrostatic potential, HSE06's valence-band top lies 0.14 eV below r²SCAN's, and its conduction-band bottom 0.23 eV above r²SCAN's, whose gap is 0.39 eV with the supercell's settings. Unless it is said below, a deep level stays put while those edges move, so its depth changes by that edge's shift.", "With r²SCAN, VASP also relaxed the states that are stable or nearly so in a larger supercell, of 128 atoms whose images lie 16.1 Å apart, and corrected them likewise. That changed their energies by +0.04 eV at +1, +0.16 eV at 0, +0.26 eV at −1, +0.16 eV at −2 and +0.03 eV at −3. In that cell they and the perfect crystal were last relaxed with four k-points in place of one, which by itself changed their energies by up to 0.06 eV, except that a state with a trapped or a widely spread carrier kept one, and takes that change from a state without it. The results include those changes, while the structures and the relaxation that follows a capture are the first cell's. Any other charge takes the change of the nearest one that was repeated. Counting from the valence-band top, the first cell alone gave (0/−1) at 0.03 eV; (−1/−2) at 0.51 eV. A still larger cell might move (−2/−3) and the formation energy by up to as much again, either way.", "Where one more hole or electron leaves the structure and the other spins much as they were, the number of such carriers that are taken to move with their band edge grows by at most one, and beyond the stable charges it doesn't fall. ", "At a charge of 0 and −1 the hole has a wide orbital made of the band's own states, so that hole's energy is counted from the valence-band top, and moves with it from r²SCAN to HSE06.", "At a charge of −3, it has 4 Ge at 2.26 Å, where Ge had 4 Ge at 2.46 Å. At a charge of −2, with one unpaired electron and 43% of the atoms' spin on one Cu and two Ge, it has 4 Ge at 2.28 to 2.30 Å, where Ge had 4 Ge at 2.46 Å. At a charge of −1, it has 4 Ge at 2.28 to 2.33 Å, where Ge had 4 Ge at 2.46 Å. At a charge of 0, with one unpaired electron and 49% of the atoms' spin on one Cu and three Ge, it has 4 Ge at 2.30 to 2.37 Å, where Ge had 4 Ge at 2.46 Å.", "The following capture's numbers are only for information, and aren't settled, since a carrier has a wide orbital, which so small a cell confines. At a charge of −2 the defect can capture a hole from the valence-band top, which frees 0.41 eV. The atoms then move, by 1.2 amu^½ Å in mass-weighted distance, and give 0.06 eV to phonons, so the emission peaks at 0.35 eV. They relax too little within the cell for the phonons' energy to be told from noise, but by a classical estimate the band is 0.13 eV wide at half its height at 300 K. As it came, that energy is 29 meV, for a Huang–Rhys factor of 2.0, which is only for information. The two states' parabolas cross 0.54 eV up, which is the classical barrier to capture without light. Any error in HSE06's gap passes into these energies.", "Where Cu has a partly filled d or f shell, its levels are less sure, since r²SCAN misplaces such a shell. That near the conduction-band bottom, and at so high a charge, (−2/−3) may not lie in the gap at all, given the error of the correction for the cell's size.", "With the Fermi level at the valence-band top, the formation energy is 1.76 eV at a charge of +1. By these runs that charge is never stable, and in a larger cell the defect may not keep it.", "The level (0/−1) is probably shallow, since nearly all of its depth is the correction for the cell's size. The level (−2/−3) lies inside r²SCAN's own conduction band, and would leave the gap if it moved with that edge to HSE06's.", "The chemical potentials rest on energies at 0 K in r²SCAN, by our DFT code, of the elements, the host and any competing phases, each relaxed within its symmetry and searched for lower magnetic states in small cells. Those phases were picked from lists of known and predicted crystals by earlier calculations and learned potentials' estimates, so one may have been missed. Unmeasured cells that seem to be only the host with a little of the guest weren't counted."], "on HSE06": ["Our DFT code then relaxed the perfect cell and five of the defect's structures in HSE06, on the same lattice. The perfect cell's atoms hardly moved. The valence-band top is the perfect cell's highest level, moved by HSE06's step from its k-point to the true top, and the gap of 0.8 eV is HSE06's by our DFT code.", "A carrier is widely spread in the hybrid. In so small a cell such a hole's exchange with itself and the size correction tend to make its level too deep, and it may really be shallow.", "At each structure's end our DFT code searched for a lower electronic state, with the net spin free. The atoms were held in that search, so it can miss a state that is lower only once they have moved. For the states that count it found none more than 0.03 eV lower.", "With r²SCAN, VASP also relaxed the states that are stable or nearly so in a larger supercell, of 128 atoms whose images lie 16.1 Å apart, and corrected them likewise. That changed their energies by +0.04 eV at +1, +0.16 eV at 0, +0.26 eV at −1, +0.16 eV at −2 and +0.03 eV at −3. In that cell they and the perfect crystal were last relaxed with four k-points in place of one, which by itself changed their energies by up to 0.06 eV, except that a state with a trapped or a widely spread carrier kept one, and takes that change from a state without it. HSE06 wasn't run in that cell, and its energies at those charges are given the same changes. A still larger cell might move a level by up to as much again, either way. Any other charge takes the change of the nearest one that was repeated.", "As the Fermi level rises through the gap, the defect's charge goes from 0 to −1, then −2, then −3. (0/−1) lies 0.09 eV above the valence-band top and 0.67 eV below the conduction-band bottom. (−1/−2) lies 0.48 eV above the valence-band top and 0.28 eV below the conduction-band bottom. (−2/−3) lies 0.73 eV above the valence-band top and 0.03 eV below the conduction-band bottom. No positive state was found to be stable in the gap (though the crossing (+1/0) lies only 0.08 eV inside the valence band).", "Counting from the valence-band top, the study from r²SCAN's energies, in the same gap, has (0/−1) at 0.13 eV; (−1/−2) at 0.41 eV; (−2/−3) at 0.75 eV.", "At a charge of −3, it has 4 Ge at 2.28 Å, where Ge had 4 Ge at 2.46 Å. At a charge of −2, with one unpaired electron and 65% of the atoms' spin on one Cu and five Ge, it has 4 Ge at 2.29 to 2.32 Å, where Ge had 4 Ge at 2.46 Å. At a charge of −1, it has 4 Ge at 2.29 to 2.35 Å, where Ge had 4 Ge at 2.46 Å. At a charge of 0, with one unpaired electron and 52% of the atoms' spin on one Cu and three Ge, it has 4 Ge at 2.31 to 2.40 Å, where Ge had 4 Ge at 2.46 Å.", "The defect's own relaxation in HSE06 gained 0.05 eV at +1, 0.03 eV at 0, 0.03 eV at −1, 0.02 eV at −2 and 0.02 eV at −3. At a charge of 0 a carrier has a wide orbital, which in so small a cell gains up to 0.11 eV too much by exchange with itself, so it may be bound that much less.", "The following capture's numbers are only for information, and aren't settled, since a carrier has a wide orbital, which so small a cell confines. At a charge of −2 the defect can capture a hole from the valence-band top, which frees 0.48 eV. The atoms then move, by 1.4 amu^½ Å in mass-weighted distance, and give 0.09 eV to phonons, so the emission peaks at 0.39 eV. By the forces that set off that motion, the phonons' mean energy is 27 meV, and so the Huang–Rhys factor is 3.2. That makes the band 0.11 eV wide at half its height in the cold, and 0.17 eV at 300 K. The two states' parabolas cross 0.44 eV up, which is the classical barrier to capture without light. Any error in HSE06's gap passes into these energies.", "Where Cu has a partly filled d or f shell, its levels are less sure, since its starting structures and spins come from semilocal functionals, and a hybrid too can misplace such a shell. That near the conduction-band bottom, and at so high a charge, (−1/−2) and (−2/−3) may not lie in the gap at all, given the error of the correction for the cell's size."], "on DD-RSH-CAM": ["Our DFT code then relaxed the perfect cell and five of the defect's structures in DD-RSH-CAM, on the same lattice. The perfect cell's atoms hardly moved. The valence-band top is the perfect cell's highest level, moved by DD-RSH-CAM's step from its k-point to the true top, and the gap of 0.7 eV is DD-RSH-CAM's by our DFT code. DD-RSH-CAM's share of exact exchange falls from 100% at short range to 6% at long range, which is the inverse of the crystal's electronic permittivity, and is half way between at 0.4 Å.", "A carrier is widely spread in the hybrid. In so small a cell such a hole's exchange with itself and the size correction tend to make its level too deep, and it may really be shallow.", "At each structure's end our DFT code searched for a lower electronic state, with the net spin free. The atoms were held in that search, so it can miss a state that is lower only once they have moved. For the states that count it found none more than 0.03 eV lower.", "With r²SCAN, VASP also relaxed the states that are stable or nearly so in a larger supercell, of 128 atoms whose images lie 16.1 Å apart, and corrected them likewise. That changed their energies by +0.04 eV at +1, +0.16 eV at 0, +0.26 eV at −1, +0.16 eV at −2 and +0.03 eV at −3. In that cell they and the perfect crystal were last relaxed with four k-points in place of one, which by itself changed their energies by up to 0.06 eV, except that a state with a trapped or a widely spread carrier kept one, and takes that change from a state without it. DD-RSH-CAM wasn't run in that cell, and its energies at those charges are given the same changes. A still larger cell might move a level by up to as much again, either way. Any other charge takes the change of the nearest one that was repeated.", "As the Fermi level rises through the gap, the defect's charge goes from 0 to −1, then −2. (0/−1) lies 0.12 eV above the valence-band top and 0.60 eV below the conduction-band bottom. (−1/−2) lies 0.50 eV above the valence-band top and 0.21 eV below the conduction-band bottom. No positive state was found to be stable in the gap (though the crossing (+1/0) lies only 0.06 eV inside the valence band).", "Counting from the valence-band top, the study from r²SCAN's energies, in HSE06's gap of 0.8 eV, has (0/−1) at 0.13 eV; (−1/−2) at 0.41 eV; (−2/−3) at 0.75 eV. That puts (0/−1) 0.63 eV, (−1/−2) 0.35 eV and (−2/−3) 0.01 eV below HSE06's conduction-band bottom.", "At a charge of −2, with one unpaired electron and 61% of the atoms' spin on five Ge and one Cu, it has 4 Ge at 2.29 to 2.32 Å, where Ge had 4 Ge at 2.46 Å. At a charge of −1, it has 4 Ge at 2.29 to 2.36 Å, where Ge had 4 Ge at 2.46 Å. At a charge of 0, with one unpaired electron and 51% of the atoms' spin on one Cu and three Ge, it has 4 Ge at 2.33 to 2.43 Å, where Ge had 4 Ge at 2.46 Å.", "The defect's own relaxation in DD-RSH-CAM gained 0.06 eV at +1, 0.04 eV at 0, 0.03 eV at −1, 0.02 eV at −2 and 0.02 eV at −3. At a charge of 0 a carrier has a wide orbital, which in so small a cell gains up to 0.10 eV too much by exchange with itself, so it may be bound that much less.", "The following capture's numbers are only for information, and aren't settled, since a carrier has a wide orbital, which so small a cell confines. At a charge of −2 the defect can capture a hole from the valence-band top, which frees 0.50 eV. The atoms then move, by 1.4 amu^½ Å in mass-weighted distance, and give 0.08 eV to phonons, so the emission peaks at 0.42 eV. By the forces that set off that motion, the phonons' mean energy is 27 meV, and so the Huang–Rhys factor is 3.0. That makes the band 0.11 eV wide at half its height in the cold, and 0.16 eV at 300 K. The two states' parabolas cross 0.53 eV up, which is the classical barrier to capture without light. Any error in DD-RSH-CAM's gap passes into these energies.", "Where Cu has a partly filled d or f shell, its levels are less sure, since its starting structures and spins come from semilocal functionals, and a hybrid too can misplace such a shell. That near the conduction-band bottom, and at so high a charge, (−1/−2) may not lie in the gap at all, given the error of the correction for the cell's size."]}, "run_times": ["HSE06 single point, with a search for lower states, in our DFT code (54 atoms): 199 s on 8 vCPUs (AMD EPYC).", "HSE06 relaxation, with a search for lower states, in our DFT code, 3 runs (54 atoms): 86 to 1,004 s each on 8 vCPUs (AMD EPYC, Intel Xeon).", "HSE06 band edges of the host in our DFT code (2 atoms): 5 s on 16 vCPUs (AMD EPYC).", "HSE06 relaxation, with a search for lower states, in our DFT code, 2 runs (54 atoms): 18 to 26 s each on one H100.", "HSE06 relaxation, with a search for lower states, in our DFT code (54 atoms): 15 s on one H200.", "DD-RSH-CAM single point, with a search for lower states, in our DFT code (54 atoms): 235 s on 8 vCPUs (AMD EPYC).", "DD-RSH-CAM relaxation, with a search for lower states, in our DFT code, 3 runs (54 atoms): 99 to 2,907 s each on 8 vCPUs (AMD EPYC, Intel Xeon).", "DD-RSH-CAM band edges of the host in our DFT code (2 atoms): 5 s on 16 vCPUs (AMD EPYC).", "DD-RSH-CAM relaxation, with a search for lower states, in our DFT code (54 atoms): 30 s on one H200.", "DD-RSH-CAM relaxation, with a search for lower states, in our DFT code, 2 runs (54 atoms): 29 to 51 s each on one H100.", "HSE06 single point, with a search for lower states, in our DFT code (54 atoms): 14 s on one H100.", "DD-RSH-CAM single point, with a search for lower states, in our DFT code (54 atoms): 15 s on one H100.", "HSE06 single point of a reference in our DFT code, 2 runs (1 to 2 atoms): 14 to 18 s each on 8 vCPUs (AMD EPYC).", "r²SCAN single point, with a search for lower states, in our DFT code, 5 runs (54 atoms): 41 to 267 s each on 8 vCPUs (AMD EPYC, Intel Xeon).", "r²SCAN single point of a reference in our DFT code, 2 runs (1 to 2 atoms): 3 to 4 s each on 8 vCPUs (AMD EPYC).", "G₀W₀ of the host in our DFT code (2 atoms): 4 s on 32 vCPUs (AMD EPYC).", "G₀W₀ of a doped supercell in our DFT code (54 atoms): 63 s on 16 vCPUs (AMD EPYC)."]}